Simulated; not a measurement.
{"formula": "YAlF6", "space_group": "Fm-3m", "property": "band gap", "method": {"name": "HSE06, without phonons or spin–orbit coupling, but for the values that name the coupling", "program": "dft"}, "values": {"band_gap_eV": 9.56, "gap_type": "direct", "valence_top_at": "Γ", "conduction_bottom_at": "Γ", "least_direct_gap_eV": 9.56, "band_gap_with_spin_orbit_eV": 9.55}, "structure": {"cell": {"a": 7.949}, "sites": [["Y", "4a", 0, 0, 0], ["Al", "4b", 0.5, 0.5, 0.5], ["F", "24e", 0.273, 0, 0]], "relaxed_in": "r²SCAN", "starting_structure": "a calculated one from the Alexandria database"}, "ground_state": {"method": "r²SCAN", "program": "dft", "energy_above_hull_meV_per_atom": 43, "band_gap_eV": 8.17, "magnetic_order": "none"}, "notes_on_the_results": {"notes": ["The gap with spin–orbit coupling is HSE06's, less the 0.01 eV that the coupling takes from the gap in r²SCAN on this structure."], "on_the_method": {"known_error": "In our tests on 19 halides to which it gave over 6 eV, HSE06 was 2 eV narrower than the measured gap on average."}}, "run_times": {"this_property": ["HSE06 single point (8 atoms, 4×4×4 k-mesh): 6 s on 16 vCPUs (AMD EPYC).", "r²SCAN+SOC single point with band energies (8 atoms, 4×4×4 k-mesh, with a search for the band edges over many further k-points): 7 s on 16 vCPUs (AMD EPYC).", "Together these used 3.5 vCPU-minutes.", "Of these, the runs added for a study of the band edges with spin–orbit coupling (methods run: r²SCAN+SOC) used 1.9 vCPU-minutes.", "A calculation may also rest on runs that weren't added for it."]}}